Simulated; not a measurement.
{"formula": "NbCuIn2", "space_group": "P4/mmm", "property": "optical response and colour of a metal", "method": {"name": "r²SCAN", "program": "dft", "known_error": "In our tests on 21 metals, its reflectance near 633 nm missed the measured one by 4 percentage points in the median, but by 19 to 28 in copper, TiN and AuAl₂, and in an earlier test by 38 in VN."}, "notes": ["The spectrum is that of independent particles, without local fields or spin–orbit coupling. The free electrons' damping isn't calculated, but taken as 0.1 eV. The transitions between bands are smeared by 0.1 eV, and their lifetimes, which would smooth peaks and dips, are left out.", "A reflectance is a flat surface's at normal incidence, and the colour is that of its mirror reflection in daylight. They and ε are means over polarisations. The film is free-standing and has that mean ε, and the sunlight is AM1.5G. The sphere is far smaller than the wavelength, and a value for a range is a mean over photon energy.", "r²SCAN puts the filled d bands of Cu too high, so any transitions from them begin too low, in a true metal by some tenths of an eV.", "The lowest plasmon is taken as the first energy at which ε₁ rises through zero with an ε₂ under 2, or under 5 if that zero is sharp. The strongest peak of energy loss can lie far higher. Over 8 eV ε₁ often grazes zero, so the plasmon can be many eV wide, and another zero could have counted. Its energy hasn't been tested against measurement."], "values": {"unscreened_plasma_energy_of_free_electrons_eV": 4.27, "least_unscreened_plasma_energy_over_polarisations_eV": 4.22, "polarisation_of_plasmon_and_onset": "none, as they are those of the mean ε", "lowest_plasmon_eV": 13.69, "interband_onset_eV": null, "reflectance_percent": {"450 nm": 46, "550 nm": 45, "633 nm": 45, "650 nm": 46}, "permittivity_at_633_nm": {"ε1": 9.3, "ε2": 16}, "interband_ε2": {"0.5 eV": 18, "0.75 eV": 12, "1 eV": 11, "1.25 eV": 11, "1.5 eV": 15, "2 eV": 16, "3 eV": 14, "5 eV": 15}, "colour_CIELAB": {"L*": 73, "a*": -1, "b*": -1, "C*": 1}, "sunlight_absorbed_by_an_opaque_piece_percent": 53, "daylight_through_a_10_nm_film_percent": 26, "width_of_hyperbolic_range_eV": 0.0, "absorption_of_a_small_sphere_in_water_um2_per_um3": {"400 to 700 nm": 11, "700 to 1350 nm": 6.1}, "mean_interband_ε2_from_800_to_2500_nm": 13}, "structure": {"cell": {"a": 4.233, "c": 4.014}, "sites": [["Nb", "1a", 0, 0, 0], ["Cu", "1c", 0.5, 0.5, 0], ["In", "2e", 0, 0.5, 0.5]], "relaxed_in": "r²SCAN", "starting_structure": "a calculated one from the Alexandria database"}, "ground_state": {"method": "r²SCAN", "program": "dft", "energy_above_hull_meV_per_atom": 73, "magnetic_order": "none"}, "notes_on_the_results": {"notes": ["The free electrons' plasma energy is 4.27 eV (4.2 across c and 4.4 along c). The mean ε₁ first rises through zero at 0.95 eV, but with an ε₂ of 13 that is too damped to count as a plasmon. The lowest zero that is sharp, or has little loss, is the plasmon at 13.69 eV.", "Up to 8 eV, the mean ε₂ of the transitions between bands has local peaks of 18 at 2.5 eV and 16 at 4.4 eV. It is already over 1 at 0.3 eV, the lowest energy that is looked at, so no onset is given. A clear window, in which it stays under 1 just above the plasmon, is looked for only where the plasmon lies under 5 eV.", "At 633 nm, depending on the polarisation, it reflects 44% across c and 49% along c, a contrast of 5 points.", "Between 0.5 and 5 eV, a small sphere of it in water absorbs with its most prominent peak at 0.92 eV, where its cross-section for each volume is 7.7 μm² per μm³ and ε is −2.0 + 13i for the polarisation that absorbs most. By 5 eV that cross-section has risen further, to 34. The sphere's plasmon needs ε₁ near −3.5 and a small ε₂.", "From 4.33 eV to 4.49 eV, ε₁ is negative for one polarisation and positive for another, and that is the widest of several such stretches. But to count as hyperbolic it has to be larger in size than ε₂ in both, and no such range is 0.05 eV wide. Within that stretch it comes nearest at 4.40 eV, where ε is 3.9 + 17i across c and −0.45 + 15i along c."]}, "run_times": {"this_property": ["r²SCAN single point with independent-particle optics (4 atoms, 800 k-points, 200-point k-mesh for the optics, 57 bands, k·p interpolation between the k-points): 29 s on 4 vCPUs (Intel Xeon)."]}}